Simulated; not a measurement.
{"subject": "Diffusion of Sn along the coincidence interface of Cu(111) with Al-terminated α-Al2O3(0001)", "series": ["Solutes and the host's own atoms diffusing along the coincidence interface of Cu(111) with Al-terminated α-Al2O3(0001), in which the moving element changes", "Diffusion of Sn along interfaces of Cu (fcc), in which the liner or cap changes"], "method": "Plane-wave PAW r²SCAN, at a cutoff of 540 eV, with no spin–orbit coupling, zero-point energy, tunnelling or entropy. The periodic cell has 175 sites and one defect, 9.1 Å from its images. Its size is fixed, as are the atoms at its second interface, 15.0 Å away through the Cu and 10.1 Å on the other side. The perfect crystal's cell has 108 sites, and meshes that are about as dense. A learned potential proposed the defect's forms and the hops between them, some of several atoms at once, from 4.5 Å into the Cu, where heights are negative, to 1.0 Å beyond the interface. The guest wasn't tried on the sites of the Al2O3 or inside that, where it may lie lower. An optimiser of ours then relaxed on r²SCAN's forces the forms that might be lowest, and the forms and saddles of the lowest routes, aiming at 0.03 eV/Å, on 6 k-points and with a Gaussian smearing of 0.25 eV. Those runs had no spin. It passed by those of the host's hops that the potential, corrected by the case's DFT results, put about 0.3 eV or more under their route's top. Hops in which atoms pass from site to site in a ring round the cell were left out. Each relaxed hop was traced from end to end, in steps that move no atom by more than about 1 Å, so a short one may have no points but its ends and its top. No frequencies were calculated. Each energy is a single point on 33 k-points, with a search for lower electronic states, extrapolated from a smearing of 0.15 eV. There the program solves a few k-points and interpolates to the rest, and the search's trials take a coarser mesh. The other methods are such single points on r²SCAN's deciding structures, on 33 k-points, scaled to their own volume of Cu: PBEsol (510 eV, lengths × 0.9964) and RPBE (510 eV, lengths × 1.0269). Lengths, charges and moments are r²SCAN's. A route is a chain of hops that carries Sn on without end, at least partly along the named direction, and its migration barrier is its highest point over that defect's lowest form. A guest and its vacancy or extra atom travel together, within about half the cell's width, so routes on which they part are left out. Each activation energy counts from the lowest state in its own cell, so where the interface binds the mover it can have a higher one than the crystal and still carry more. An activation energy adds the cost of forming that defect from the lowest state of Sn in the same cell, with the host's atoms taken from or given to the perfect crystal.", "known_errors": "In random cases without a gap, a second search, twice as hard and on another potential, changed the easiest direction's value by 0.03 eV on average (2% of the mean value), and by over 0.1 eV in 4 of 32, and the other direction's by 0.02 eV on average (1% of the mean value), and by over 0.1 eV in 3 of 32. In tests, mostly of metals' grain boundaries, a new search in a cell of about twice the area changed the easiest direction's value by 0.15 eV on average (8% of the mean value), and by over 0.1 eV in 7 of 12, and the other direction's by 0.13 eV on average (6% of the mean value), and by over 0.1 eV in 3 of 11. One ordered boundary or interface at 0 K isn't a real one, which is more disordered and has many routes.", "lab_check": "This sort missed its lab check, of activation energies along wires' interfaces. Differences between liners or caps were off by 0.39 eV, or 128% of their measured size. Real liners and caps are often amorphous, and ours are crystals.", "clean_interface": {"method": "r²SCAN", "surface_cells_of_wire_and_partner": [13, 4], "angle_between_their_shortest_lattice_vectors_deg": 13.9, "wire_strain_percent": 0, "partner_principal_strains_percent": [-4.2, -4.2], "wire_thickness_A": 15.0, "partner_thickness_A": 10.1, "wire_atoms_in_a_full_layer": 13, "wire_atoms_added_at_the_interface": 4, "wires_outer_layers": [{"atoms": 4, "spacing_from_the_partners_first_layer_A": 0.79}, {"atoms": 13, "spacing_from_the_partners_first_layer_A": 2.64}], "pairs_across_the_interface": {"Cu-Al": {"shortest_A": 2.63, "within_3.04_A": {"pairs_per_nm2": 30.6, "mean_A": 2.77}}, "Cu-O": {"shortest_A": 2.0, "within_2.38_A": {"pairs_per_nm2": 16.7, "mean_A": 2.08}}}, "work_of_parting_one_layer_within_the_wire_J_m2": 2.94, "found_by": "learned potentials' searches over translations and the number of the wire's atoms, with the lowest forms relaxed in r²SCAN. The orientation and termination were chosen, and the interface was kept sharp."}, "doubts": ["Some of these results are doubtful; see the notes after them."], "in_the_perfect_crystal": [{"defect": "Sn on a site", "searched": {"PET-MAD": {"starts": 5, "forms": 1}, "r²SCAN": {"forms": 1}}, "forms": [{"form": "A", "Sn": {"neighbours_A": {"Cu": [2.61, 2.61, 2.61, 2.61, 2.61, 2.62, 2.62, 2.62, 2.62, 2.62, 2.62, 2.62]}, "next_atom_beyond_those_A": 3.59, "Voronoi_volume_A3": 12.7, "from_the_nearest_Cu_site_A": 0.0, "Bader_charge_e": 0.35}, "over_the_lowest_form_eV": {"r²SCAN": 0.0}}], "lowest_form_over_the_lowest_state_of_Sn_here_eV": {"r²SCAN": 0.0, "PBEsol": 0.0, "RPBE": 0.0}}, {"defect": "Sn in place of Cu, with one Cu vacancy", "searched": {"PET-MAD": {"starts": 20, "forms": 6, "paths": 10}, "r²SCAN": {"forms": 2, "paths": 2, "further_tops_looked_at": 1}}, "forms": [{"form": "A", "Sn": {"neighbours_A": {"Cu": [2.56, 2.56, 2.56, 2.56, 2.61, 2.61, 2.68, 2.68, 2.68, 2.68, 2.74]}, "next_atom_beyond_those_A": 3.41, "Voronoi_volume_A3": 14.0, "from_the_nearest_Cu_site_A": 0.2, "Bader_charge_e": 0.36}, "emptiest_Cu_site_before_it_was_emptied": {"neighbours_A": {"Cu": [2.53, 2.53, 2.53, 2.53, 2.53, 2.53, 2.53, 2.53, 2.53, 2.53, 2.53, 2.53]}, "next_atom_beyond_those_A": 3.58, "Voronoi_volume_A3": 11.4}, "nearest_atom_to_that_site_now_A": 2.33, "Sn_to_that_A": 2.33, "over_the_lowest_form_eV": {"r²SCAN": 0.0}}, {"form": "B", "Sn": {"neighbours_A": {"Cu": [2.61, 2.61, 2.61, 2.61, 2.61, 2.62, 2.62, 2.62, 2.63, 2.63, 2.63, 2.63]}, "next_atom_beyond_those_A": 3.57, "Voronoi_volume_A3": 12.7, "from_the_nearest_Cu_site_A": 0.02, "Bader_charge_e": 0.35}, "emptiest_Cu_site_before_it_was_emptied": {"neighbours_A": {"Cu": [2.53, 2.53, 2.53, 2.53, 2.53, 2.53, 2.53, 2.53, 2.53, 2.53, 2.53, 2.53]}, "next_atom_beyond_those_A": 3.58, "Voronoi_volume_A3": 11.4}, "nearest_atom_to_that_site_now_A": 2.43, "Sn_to_that_A": 4.36, "over_the_lowest_form_eV": {"r²SCAN": 0.33}}], "lowest_form_over_the_lowest_state_of_Sn_here_eV": {"r²SCAN": 0.82, "PBEsol": 0.91, "RPBE": 0.72}, "main_hops": [{"hop": 1, "between_forms": ["A", "A"], "atoms_that_move_A": [["Sn", 2.13]], "Sn_at_the_top": {"neighbours_A": {"Cu": [2.45, 2.45, 2.45, 2.45, 2.79, 2.79, 2.79, 2.79]}, "next_atom_beyond_those_A": 3.33, "Voronoi_volume_A3": 15.6, "Bader_charge_e": 0.43}, "top_over_its_two_ends_eV": {"r²SCAN": [0.51, 0.51]}, "top_over_the_lowest_form_eV": {"r²SCAN": 0.51}}, {"hop": 2, "between_forms": ["A", "B"], "atoms_that_move_A": [["Cu", 2.42]], "Cu_at_the_top": {"neighbours_A": {"Cu": [2.33, 2.34, 2.35, 2.35]}, "next_atom_beyond_those_A": 2.73, "Voronoi_volume_A3": 14.5, "Bader_charge_e": 0.07}, "top_over_its_two_ends_eV": {"r²SCAN": [0.86, 0.52]}, "top_over_the_lowest_form_eV": {"r²SCAN": 0.86}}], "lowest_route_in_any_direction": {"hops_in_a_repeat": 7, "repeat_A": 2.53, "highest_hop": 2, "migration_barrier_eV": {"r²SCAN": 0.86, "PBEsol": 0.86, "RPBE": 0.73}}}, {"defect": "Sn as an interstitial, or on a site beside an interstitial Cu atom", "not_calculated": "The learned potential put this defect's forms, and any routes that it found, over 1 eV above another's."}], "at_the_interface": [{"defect": "Sn on a site", "searched": {"PET-MAD": {"starts": 28, "forms": 12}, "r²SCAN": {"forms": 1}}, "forms": [{"form": "A", "Sn": {"height_A": -1.21, "neighbours_A": {"Cu": [2.62, 2.62, 2.63, 2.64, 2.64, 2.64, 2.86, 2.86, 2.86, 3.1, 3.1, 3.12]}, "next_atom_beyond_those_A": 3.4, "Voronoi_volume_A3": 15.9, "from_the_nearest_Cu_site_A": 0.25, "Bader_charge_e": 0.39}, "over_the_lowest_form_eV": {"r²SCAN": 0.0}}]}, {"defect": "Sn in place of Cu, with one Cu vacancy", "searched": {"PET-MAD": {"starts": 292, "forms": 225, "paths": 286}, "r²SCAN": {"forms": 15, "paths": 11, "further_tops_looked_at": 3}}, "forms": [{"form": "A", "Sn": {"height_A": -0.97, "neighbours_A": {"Cu": [2.62, 2.63, 2.65, 2.65, 2.66, 2.66, 2.92, 2.93, 3.01], "O": [2.98, 3.17, 3.26], "Al": [3.12]}, "next_atom_beyond_those_A": 3.42, "Voronoi_volume_A3": 16.1, "from_the_nearest_Cu_site_A": 0.87, "Bader_charge_e": 0.37}, "emptiest_Cu_site_before_it_was_emptied": {"height_A": 0.31, "neighbours_A": {"O": [2.0, 2.07, 2.19], "Cu": [2.27, 2.49, 2.49]}, "next_atom_beyond_those_A": 2.63, "Voronoi_volume_A3": 11.8}, "nearest_atom_to_that_site_now_A": 1.41, "Sn_to_that_A": 1.41, "over_the_lowest_form_eV": {"r²SCAN": 0.0}}, {"form": "B", "Sn": {"height_A": -1.4, "neighbours_A": {"Cu": [2.58, 2.58, 2.61, 2.66, 2.7, 2.72, 2.76, 2.79, 2.82], "Al": [2.75]}, "next_atom_beyond_those_A": 3.15, "Voronoi_volume_A3": 15.8, "from_the_nearest_Cu_site_A": 0.24, "Bader_charge_e": -0.07}, "emptiest_Cu_site_before_it_was_emptied": {"height_A": -1.56, "neighbours_A": {"Cu": [2.39, 2.45, 2.51, 2.51, 2.53, 2.53, 2.53, 2.54, 2.55, 2.57]}, "next_atom_beyond_those_A": 3.26, "Voronoi_volume_A3": 12.9}, "nearest_atom_to_that_site_now_A": 2.19, "Sn_to_that_A": 2.43, "over_the_lowest_form_eV": {"r²SCAN": 1.29}}, {"form": "C", "Sn": {"height_A": -1.36, "neighbours_A": {"Cu": [2.53, 2.54, 2.61, 2.62, 2.63, 2.69, 2.75, 2.8, 2.8]}, "next_atom_beyond_those_A": 3.24, "Voronoi_volume_A3": 16.4, "from_the_nearest_Cu_site_A": 0.4, "Bader_charge_e": 0.3}, "emptiest_Cu_site_before_it_was_emptied": {"height_A": -1.46, "neighbours_A": {"Cu": [2.48, 2.49, 2.51, 2.53, 2.54, 2.55, 2.57, 2.59, 2.6, 2.64], "Al": [2.68]}, "next_atom_beyond_those_A": 3.42, "Voronoi_volume_A3": 12.6}, "nearest_atom_to_that_site_now_A": 2.21, "Sn_to_that_A": 2.38, "over_the_lowest_form_eV": {"r²SCAN": 1.51}}], "lowest_form_over_the_lowest_state_of_Sn_here_eV": {"r²SCAN": 0.0, "PBEsol": 0.0, "RPBE": 0.0}, "main_hops": [{"hop": 1, "between_forms": ["one that isn't listed", "one that isn't listed"], "atoms_that_move_A": [["Cu", 2.43], ["Cu", 2.3]], "Cu_at_the_top": {"height_A": -1.46, "neighbours_A": {"Cu": [2.33, 2.35, 2.4, 2.44, 2.68, 2.79], "Al": [2.75]}, "next_atom_beyond_those_A": 3.06, "Voronoi_volume_A3": 15.6, "Bader_charge_e": -0.18}, "top_over_the_lowest_form_eV": {"r²SCAN": 1.69}}, {"hop": 2, "between_forms": ["one that isn't listed", "one that isn't listed"], "atoms_that_move_A": [["Sn", 2.69]], "Sn_at_the_top": {"height_A": -1.61, "neighbours_A": {"Cu": [2.4, 2.41, 2.5, 2.55, 2.65, 2.72]}, "next_atom_beyond_those_A": 3.04, "Voronoi_volume_A3": 16.9, "Bader_charge_e": 0.34}, "top_over_the_lowest_form_eV": {"r²SCAN": 1.72}}, {"hop": 3, "between_forms": ["one that isn't listed", "C"], "atoms_that_move_A": [["Cu", 2.12], ["Cu", 1.92]], "Cu_at_the_top": {"height_A": -1.4, "neighbours_A": {"Cu": [2.31, 2.36, 2.45, 2.46, 2.64, 2.78, 2.89, 2.95], "Al": [2.73]}, "next_atom_beyond_those_A": 3.29, "Voronoi_volume_A3": 14.6, "Bader_charge_e": -0.21}, "top_over_the_lowest_form_eV": {"r²SCAN": 1.74}}, {"hop": 4, "between_forms": ["B", "C"], "atoms_that_move_A": [["Sn", 2.28]], "Sn_at_the_top": {"height_A": -1.32, "neighbours_A": {"Cu": [2.45, 2.46, 2.53, 2.55]}, "next_atom_beyond_those_A": 2.81, "Voronoi_volume_A3": 17.2, "Bader_charge_e": 0.24}, "top_over_its_two_ends_eV": {"r²SCAN": [0.46, 0.24]}, "top_over_the_lowest_form_eV": {"r²SCAN": 1.75}}], "lowest_route_along_[-101]": {"hops_in_a_repeat": 24, "repeat_A": {"[-101]": 8.85, "[1-21]": 2.19}, "highest_hop": 4, "migration_barrier_eV": {"r²SCAN": 1.75, "PBEsol": 1.84, "RPBE": 1.58}}, "lowest_route_along_[1-21]": {"hops_in_a_repeat": 24, "repeat_A": {"[-101]": 8.85, "[1-21]": 2.19}, "highest_hop": 4, "migration_barrier_eV": {"r²SCAN": 1.75, "PBEsol": 1.84, "RPBE": 1.58}}}, {"defect": "Sn as an interstitial, or on a site beside an interstitial Cu atom", "searched": {"PET-MAD": {"starts": 174, "forms": 72, "paths": 402}, "r²SCAN": {"forms": 17, "paths": 6, "further_tops_looked_at": 3}}, "forms": [{"form": "A", "Sn": {"height_A": -1.25, "neighbours_A": {"Cu": [2.62, 2.62, 2.62, 2.63, 2.66, 2.68, 2.83, 2.84, 2.84, 3.12, 3.12, 3.17]}, "next_atom_beyond_those_A": 3.44, "Voronoi_volume_A3": 16.1, "from_the_nearest_Cu_site_A": 0.21, "Bader_charge_e": 0.37}, "Cu_atom_farthest_off_a_site": {"height_A": 0.11, "neighbours_A": {"O": [2.11, 2.39, 2.4], "Cu": [2.32, 2.33, 2.57, 2.64, 2.64, 2.66], "Al": [2.66, 2.75]}, "next_atom_beyond_those_A": 2.79, "Voronoi_volume_A3": 11.3, "from_the_nearest_Cu_site_A": 2.07}, "Sn_to_that_A": 4.5, "host_atoms_well_off_their_sites": 1, "over_the_lowest_form_eV": {"r²SCAN": 0.0}}, {"form": "B", "Sn": {"height_A": -1.55, "neighbours_A": {"Cu": [2.44, 2.55, 2.56, 2.63, 2.64, 2.65, 2.65, 2.68, 2.69, 2.76, 3.01, 3.11], "Al": [3.0]}, "next_atom_beyond_those_A": 3.46, "Voronoi_volume_A3": 13.5, "from_the_nearest_Cu_site_A": 0.25, "Bader_charge_e": 0.1}, "Cu_atom_farthest_off_a_site": {"height_A": 0.29, "neighbours_A": {"O": [2.05, 2.21, 2.23], "Cu": [2.35, 2.53, 2.58], "Sn": [2.44], "Al": [2.59, 2.62]}, "next_atom_beyond_those_A": 2.76, "Voronoi_volume_A3": 11.2, "from_the_nearest_Cu_site_A": 2.18}, "Sn_to_that_A": 2.44, "host_atoms_well_off_their_sites": 1, "over_the_lowest_form_eV": {"r²SCAN": 0.7}}, {"form": "C", "Sn": {"height_A": -1.58, "neighbours_A": {"Cu": [2.48, 2.56, 2.59, 2.59, 2.6, 2.61, 2.63, 2.67, 2.67, 2.7, 2.77], "Al": [3.07]}, "next_atom_beyond_those_A": 3.44, "Voronoi_volume_A3": 13.2, "from_the_nearest_Cu_site_A": 0.26, "Bader_charge_e": 0.17}, "Cu_atom_farthest_off_a_site": {"height_A": 0.11, "neighbours_A": {"O": [1.99, 2.52, 2.58], "Cu": [2.31, 2.49, 2.53, 2.61], "Al": [2.45], "Sn": [2.48]}, "next_atom_beyond_those_A": 2.8, "Voronoi_volume_A3": 11.8, "from_the_nearest_Cu_site_A": 2.06}, "Sn_to_that_A": 2.48, "host_atoms_well_off_their_sites": 1, "over_the_lowest_form_eV": {"r²SCAN": 0.73}}], "main_hops": [{"hop": 1, "between_forms": ["one that isn't listed", "one that isn't listed"], "atoms_that_move_A": [["Cu", 3.14], ["Sn", 2.34], ["Cu", 2.09]], "Sn_at_the_top": {"height_A": -1.54, "neighbours_A": {"Cu": [2.46, 2.5, 2.5, 2.55, 2.56, 2.8, 2.83]}, "next_atom_beyond_those_A": 3.14, "Voronoi_volume_A3": 16.1, "Bader_charge_e": 0.39}, "top_over_the_lowest_form_eV": {"r²SCAN": 1.79}}, {"hop": 2, "between_forms": ["B", "C"], "atoms_that_move_A": [["Cu", 2.27], ["Cu", 2.11], ["Sn", 2.06]], "Sn_at_the_top": {"height_A": -1.51, "neighbours_A": {"Cu": [2.42, 2.49, 2.5, 2.62, 2.63, 2.64, 2.82, 2.93], "Al": [2.87]}, "next_atom_beyond_those_A": 3.22, "Voronoi_volume_A3": 15.1, "Bader_charge_e": 0.07}, "top_over_its_two_ends_eV": {"r²SCAN": [1.16, 1.13]}, "top_over_the_lowest_form_eV": {"r²SCAN": 1.86}}, {"hop": 3, "between_forms": ["one that isn't listed", "one that isn't listed"], "atoms_that_move_A": [["Sn", 2.45], ["Cu", 2.28], ["Cu", 2.26]], "Sn_at_the_top": {"height_A": -1.7, "neighbours_A": {"Cu": [2.43, 2.47, 2.48, 2.54, 2.63, 2.64, 2.67, 2.69]}, "next_atom_beyond_those_A": 2.97, "Voronoi_volume_A3": 14.3, "Bader_charge_e": 0.38}, "top_over_the_lowest_form_eV": {"r²SCAN": 1.87}}], "lowest_route_along_[-101]": {"hops_in_a_repeat": 25, "repeat_A": {"[-101]": 8.85, "[1-21]": 2.19}, "highest_hop": 3, "migration_barrier_eV": {"r²SCAN": 1.87, "PBEsol": 1.96, "RPBE": 1.61}}, "lowest_route_along_[1-21]": {"hops_in_a_repeat": 25, "repeat_A": {"[-101]": 8.85, "[1-21]": 2.19}, "highest_hop": 3, "migration_barrier_eV": {"r²SCAN": 1.87, "PBEsol": 1.96, "RPBE": 1.61}}}], "result": {"in the perfect crystal": {"carried_in_r²SCAN_by": "Sn in place of Cu, with one Cu vacancy", "activation_energy_eV": {"r²SCAN": 1.68, "PBEsol": 1.78, "RPBE": 1.46}}, "along [-101]": {"carried_in_r²SCAN_by": "Sn in place of Cu, with one Cu vacancy", "activation_energy_eV": {"r²SCAN": 1.75, "PBEsol": 1.84, "RPBE": 1.58}}, "along [1-21]": {"carried_in_r²SCAN_by": "Sn in place of Cu, with one Cu vacancy", "activation_energy_eV": {"r²SCAN": 1.75, "PBEsol": 1.84, "RPBE": 1.58}}, "easiest_top_over_the_lowest_state_in_the_perfect_crystal_eV": {"r²SCAN": 0.77, "PBEsol": 0.84, "RPBE": 0.62}, "easiest_direction_less_the_perfect_crystal_eV": {"r²SCAN": 0.07, "PBEsol": 0.07, "RPBE": 0.13}, "with_the_segregation_energy_counted": {"about": "That difference plus the segregation energy is the change in the activation energy of the flux of Sn, while it's dilute and in equilibrium with the perfect crystal. A strongly bound one soon fills its sites, and then gains less.", "easiest_direction_less_the_perfect_crystal_eV": {"r²SCAN": -0.91, "PBEsol": -0.93, "RPBE": -0.83}, "agreement": "The methods agree on the sign. In r²SCAN, PBEsol and RPBE that flux has a lower activation energy along the interface. They span 0.10 eV, or 11% of the largest."}, "log10_rates": {"about": "The common logarithm of (kT/h) exp(−E/kT), per second, with that activation energy as E. The prefactor is assumed, and entropies and correlation are left out, so it may be off by a few powers of ten.", "at_100_C": {"easiest direction": {"r²SCAN": -10.7, "PBEsol": -12.0, "RPBE": -8.4, "spread": 3.6}, "perfect crystal": {"r²SCAN": -9.8, "PBEsol": -11.2, "RPBE": -6.8, "spread": 4.4}}, "at_400_C": {"easiest direction": {"r²SCAN": 0.0, "PBEsol": -0.6, "RPBE": 1.3, "spread": 1.9}, "perfect crystal": {"r²SCAN": 0.6, "PBEsol": -0.2, "RPBE": 2.2, "spread": 2.4}}}}, "structures": {"of": "Sn in place of Cu, with one Cu vacancy, at the interface, relaxed in r²SCAN", "cell_A": [[8.8491, 2.1896, 0.0], [-6.3208, 6.5688, 0.0], [0.0, 0.0, 25.072]], "interface_at_z_A": 12.54, "symbols": "O O O O O O O O O O O O Al Al Al Al Cu Cu Cu Cu Cu Cu Cu Cu Cu Cu Cu Cu Cu Al Al Al Al O O O O O O O O O O O O Al Al Al Al Al Al Al Al O O O O O O O O O O O O Al Al Al Al Al Al Al Al O O O O O O O O O O O O Al Al Al Al Al Al Al Al Cu Cu Cu Cu Cu Cu Cu Cu Cu Cu Cu Cu Cu Cu Cu Cu Cu Cu Cu Cu Cu Cu Cu Cu Cu Cu Cu Cu Cu Cu Cu Cu Cu Cu Cu Cu Cu Cu Cu Cu Cu Cu Cu Cu Cu Cu Cu Cu Cu Cu Cu Cu Cu Cu Cu Cu Cu Cu Cu Cu Cu Cu Cu Cu Cu Cu Cu Cu Cu Cu Cu Cu Cu Cu Cu Cu Cu Cu Cu Cu Sn", "lowest_form_A": [[1.09, 8.31, 20.95], [-5.21, 5.55, 20.95], [0.33, 1.47, 20.95], [4.24, 5.03, 20.96], [-2.05, 2.28, 20.99], [-2.84, 4.76, 20.97], [-3.32, 7.21, 20.99], [-0.78, 6.64, 20.97], [4.77, 2.58, 20.96], [-0.18, 3.92, 20.97], [2.38, 3.34, 20.96], [1.58, 5.84, 20.99], [3.16, 6.22, 21.51], [6.34, 2.92, 21.51], [-1.26, 5.11, 21.52], [1.89, 1.81, 21.51], [3.82, 5.11, 23.73], [2.57, 7.31, 23.79], [7.57, 2.88, 23.79], [-2.49, 2.88, 23.58], [-3.76, 5.08, 23.58], [1.24, 0.76, 23.79], [0.01, 2.96, 23.58], [-1.26, 5.11, 23.91], [-2.58, 7.28, 23.58], [2.52, 2.94, 23.73], [1.28, 5.16, 23.58], [-0.04, 7.29, 23.58], [5.05, 2.9, 23.73], [4.43, 1.1, 13.72], [1.21, 4.44, 13.69], [-6.38, 6.54, 13.68], [5.65, 5.49, 13.64], [0.13, 5.58, 14.33], [-2.43, 6.17, 14.36], [-1.66, 3.62, 14.35], [3.33, 2.28, 14.33], [0.74, 2.89, 14.31], [-4.82, 6.92, 14.35], [-4.25, 4.49, 14.31], [2.02, 7.23, 14.34], [2.78, 4.71, 14.36], [-1.09, 1.19, 14.36], [5.16, 3.98, 14.34], [-0.35, 8.04, 14.33], [-1.29, 5.12, 15.3], [1.86, 1.85, 15.28], [3.14, 6.22, 15.29], [6.29, 2.93, 15.3], [-0.66, 2.57, 15.63], [-3.82, 5.85, 15.64], [3.77, 3.66, 15.64], [0.61, 6.94, 15.53], [6.69, 4.29, 16.55], [0.5, 1.5, 16.54], [-0.31, 4.09, 16.55], [3.54, 7.57, 16.55], [-2.66, 4.78, 16.55], [2.86, 0.82, 16.54], [2.26, 3.2, 16.54], [4.92, 2.6, 16.55], [4.13, 5.2, 16.54], [-0.89, 6.48, 16.54], [1.76, 5.88, 16.53], [7.28, 1.9, 16.53], [-6.35, 6.57, 17.44], [-3.18, 3.29, 17.46], [-1.91, 7.67, 17.45], [1.25, 4.4, 17.45], [-1.27, 5.12, 17.9], [1.88, 1.83, 17.9], [3.14, 6.21, 17.9], [6.31, 2.92, 17.9], [0.84, 3.02, 18.76], [-1.79, 3.62, 18.77], [-0.99, 1.04, 18.76], [-2.31, 6.31, 18.76], [-4.94, 6.9, 18.75], [-4.15, 4.32, 18.76], [5.27, 4.12, 18.77], [2.64, 4.71, 18.76], [3.44, 2.13, 18.77], [2.11, 7.4, 18.76], [-0.52, 7.99, 18.76], [0.28, 5.42, 18.77], [-0.64, 2.56, 19.8], [-3.8, 5.84, 19.8], [3.79, 3.65, 19.8], [0.63, 6.93, 19.8], [-6.32, 6.57, 20.02], [5.68, 5.48, 20.04], [4.43, 1.1, 20.03], [1.26, 4.37, 20.03], [5.12, 4.34, 0.66], [3.86, 6.55, 0.69], [-6.27, 6.54, 0.74], [-1.2, 2.19, 0.65], [-2.51, 4.31, 0.69], [-3.73, 6.52, 0.64], [1.3, 2.18, 0.7], [0.1, 4.34, 0.68], [-1.22, 6.58, 0.7], [3.83, 2.15, 0.66], [2.59, 4.36, 0.67], [1.29, 6.54, 0.66], [6.36, 2.13, 0.69], [6.43, 3.59, 2.72], [5.15, 5.77, 2.75], [-4.96, 5.78, 2.75], [0.1, 1.41, 2.76], [-1.16, 3.6, 2.73], [-2.43, 5.78, 2.73], [2.62, 1.39, 2.73], [1.37, 3.6, 2.75], [0.09, 5.78, 2.74], [5.15, 1.41, 2.76], [3.9, 3.59, 2.73], [2.62, 5.79, 2.73], [1.36, 7.97, 2.76], [-2.38, 2.84, 4.79], [-3.65, 5.02, 4.8], [1.4, 0.64, 4.81], [0.14, 2.84, 4.81], [-1.12, 5.03, 4.81], [-2.39, 7.21, 4.81], [2.68, 2.83, 4.8], [1.41, 5.03, 4.81], [0.14, 7.21, 4.82], [5.2, 2.84, 4.81], [3.93, 5.02, 4.8], [2.66, 7.21, 4.82], [7.72, 2.84, 4.82], [-1.08, 2.08, 6.89], [-2.34, 4.27, 6.85], [-3.61, 6.45, 6.87], [1.45, 2.08, 6.85], [0.18, 4.28, 6.88], [-1.08, 6.47, 6.89], [3.98, 2.08, 6.87], [2.72, 4.28, 6.87], [1.44, 6.46, 6.92], [6.51, 2.07, 6.9], [5.25, 4.26, 6.86], [3.98, 6.45, 6.86], [-6.14, 6.45, 6.89], [0.23, 1.31, 8.92], [-1.06, 3.52, 8.93], [-2.27, 5.71, 8.94], [2.76, 1.3, 8.93], [1.51, 3.53, 8.88], [0.23, 5.7, 9.0], [5.28, 1.32, 8.99], [4.04, 3.51, 8.91], [2.75, 5.73, 8.97], [1.49, 7.9, 9.01], [6.55, 3.49, 8.98], [5.29, 5.68, 8.88], [-4.84, 5.69, 8.93], [1.52, 0.59, 10.99], [0.33, 2.78, 10.85], [-0.98, 4.84, 11.12], [-2.31, 7.1, 11.13], [2.79, 2.74, 10.91], [1.61, 4.88, 11.1], [-1.07, 9.34, 11.08], [4.09, 4.99, 10.95], [2.9, 7.2, 11.15], [7.9, 2.83, 11.13], [-2.3, 2.74, 11.03], [-3.47, 4.88, 10.88], [3.73, 3.67, 12.86], [-3.85, 5.98, 12.86], [-0.76, 2.53, 12.87], [0.31, 7.12, 11.57]], "top_of_the_easiest_route_A": [[1.09, 8.31, 20.95], [-5.21, 5.55, 20.95], [0.33, 1.47, 20.95], [4.24, 5.03, 20.96], [-2.05, 2.28, 20.99], [-2.84, 4.76, 20.97], [-3.32, 7.21, 20.99], [-0.78, 6.64, 20.97], [4.77, 2.58, 20.96], [-0.18, 3.92, 20.97], [2.38, 3.34, 20.96], [1.58, 5.84, 20.99], [3.16, 6.22, 21.51], [6.34, 2.92, 21.51], [-1.26, 5.11, 21.52], [1.89, 1.81, 21.51], [3.82, 5.11, 23.73], [2.57, 7.31, 23.79], [7.57, 2.88, 23.79], [-2.49, 2.88, 23.58], [-3.76, 5.08, 23.58], [1.24, 0.76, 23.79], [0.01, 2.96, 23.58], [-1.26, 5.11, 23.91], [-2.58, 7.28, 23.58], [2.52, 2.94, 23.73], [1.28, 5.16, 23.58], [-0.04, 7.29, 23.58], [5.05, 2.9, 23.73], [4.47, 1.13, 13.74], [1.25, 4.38, 13.66], [-6.3, 6.57, 13.63], [5.68, 5.51, 13.64], [0.21, 5.56, 14.38], [-2.37, 6.16, 14.33], [-1.62, 3.62, 14.36], [3.38, 2.28, 14.4], [0.77, 2.86, 14.31], [-4.77, 6.92, 14.37], [-4.23, 4.5, 14.31], [2.06, 7.26, 14.35], [2.81, 4.71, 14.34], [-1.05, 1.17, 14.37], [5.2, 3.99, 14.35], [-0.29, 8.01, 14.33], [-1.26, 5.11, 15.31], [1.89, 1.84, 15.31], [3.18, 6.21, 15.28], [6.33, 2.93, 15.3], [-0.63, 2.56, 15.63], [-3.8, 5.85, 15.62], [3.8, 3.66, 15.65], [0.65, 6.94, 15.64], [6.72, 4.29, 16.55], [0.52, 1.5, 16.55], [-0.28, 4.09, 16.55], [3.56, 7.57, 16.54], [-2.64, 4.78, 16.54], [2.88, 0.81, 16.55], [2.29, 3.2, 16.55], [4.95, 2.58, 16.55], [4.15, 5.19, 16.54], [-0.87, 6.48, 16.55], [1.8, 5.87, 16.55], [7.31, 1.9, 16.55], [-6.32, 6.57, 17.46], [-3.15, 3.29, 17.46], [-1.9, 7.67, 17.47], [1.26, 4.39, 17.47], [-1.26, 5.12, 17.91], [1.9, 1.83, 17.91], [3.16, 6.21, 17.9], [6.32, 2.92, 17.91], [0.85, 3.02, 18.76], [-1.78, 3.62, 18.77], [-0.97, 1.04, 18.76], [-2.3, 6.3, 18.77], [-4.93, 6.9, 18.76], [-4.13, 4.32, 18.76], [5.28, 4.12, 18.77], [2.65, 4.71, 18.77], [3.45, 2.13, 18.77], [2.12, 7.4, 18.76], [-0.51, 7.99, 18.76], [0.29, 5.42, 18.77], [-0.63, 2.56, 19.8], [-3.79, 5.84, 19.8], [3.79, 3.65, 19.81], [0.64, 6.93, 19.8], [-6.32, 6.57, 20.02], [5.68, 5.48, 20.04], [4.43, 1.1, 20.04], [1.27, 4.37, 20.04], [5.06, 4.35, 0.66], [3.8, 6.56, 0.68], [-6.33, 6.55, 0.73], [-1.26, 2.2, 0.64], [-2.57, 4.32, 0.68], [-3.79, 6.52, 0.64], [1.24, 2.19, 0.68], [0.04, 4.35, 0.68], [-1.29, 6.59, 0.69], [3.77, 2.16, 0.65], [2.52, 4.38, 0.66], [1.23, 6.55, 0.64], [6.31, 2.15, 0.68], [6.31, 3.61, 2.71], [5.03, 5.79, 2.73], [-5.07, 5.8, 2.74], [-0.02, 1.43, 2.74], [-1.28, 3.62, 2.72], [-2.55, 5.79, 2.72], [2.5, 1.41, 2.7], [1.26, 3.62, 2.73], [-0.03, 5.8, 2.72], [5.03, 1.43, 2.74], [3.77, 3.61, 2.71], [2.5, 5.81, 2.71], [1.24, 7.99, 2.74], [-2.56, 2.86, 4.78], [-3.82, 5.05, 4.78], [1.24, 0.67, 4.78], [-0.04, 2.88, 4.77], [-1.3, 5.06, 4.8], [-2.56, 7.24, 4.78], [2.5, 2.86, 4.77], [1.23, 5.06, 4.78], [-0.03, 7.24, 4.79], [5.03, 2.87, 4.78], [3.76, 5.05, 4.77], [2.5, 7.24, 4.79], [7.56, 2.87, 4.8], [-1.31, 2.13, 6.86], [-2.56, 4.31, 6.86], [-3.83, 6.47, 6.84], [1.2, 2.13, 6.8], [-0.04, 4.32, 6.84], [-1.31, 6.5, 6.86], [3.74, 2.12, 6.82], [2.5, 4.31, 6.83], [1.22, 6.5, 6.87], [6.28, 2.12, 6.85], [5.02, 4.3, 6.84], [3.76, 6.48, 6.83], [-6.36, 6.49, 6.85], [-0.05, 1.35, 8.89], [-1.29, 3.58, 8.93], [-2.55, 5.76, 8.95], [2.42, 1.34, 8.81], [1.26, 3.59, 8.85], [-0.05, 5.74, 8.93], [4.95, 1.41, 8.88], [3.74, 3.55, 8.9], [2.48, 5.75, 8.92], [1.19, 7.96, 8.94], [6.31, 3.58, 8.92], [5.03, 5.72, 8.88], [-5.13, 5.71, 8.9], [1.05, 0.41, 11.07], [0.17, 2.81, 10.82], [-1.28, 4.97, 11.08], [1.2, 5.01, 11.08], [-0.26, 7.24, 10.85], [5.19, 2.97, 10.98], [3.75, 5.02, 10.93], [2.38, 7.14, 11.02], [7.56, 2.82, 11.11], [-2.5, 2.87, 11.07], [-3.83, 4.9, 10.86], [0.79, 6.81, 12.83], [3.79, 3.66, 12.87], [-3.72, 6.16, 12.79], [-0.83, 2.46, 12.84], [-3.32, 8.45, 11.21]]}, "notes_on_the_results": {"doubts": ["For Sn as an interstitial, or on a site beside an interstitial Cu atom, at the interface: the host can rebuild around it into a structure that is 0.44 eV lower in r²SCAN, at the relaxations' settings. That was set aside, so its forms here are only metastable, and a route through rebuilt ones might have a lower top.", "For Sn as an interstitial, or on a site beside an interstitial Cu atom, at the interface: its highest hop along [-101] moves 3 atoms at once, by 7.0 Å in all, in a cell only 9.1 Å wide, so its barrier may depend on that width.", "For Sn as an interstitial, or on a site beside an interstitial Cu atom, at the interface: its highest hop along [1-21] moves 3 atoms at once, by 7.0 Å in all, in a cell only 9.1 Å wide, so its barrier may depend on that width."]}, "run_times": ["search for forms and paths on the learned potential PET-MAD, 23 runs (107 to 176 atoms): 1 to 6,841 s each on 8 vCPUs (AMD EPYC, AMD EPYC 9755, Intel Xeon).", "search for forms and paths on the learned potential PET-MAD, 3 runs (174 to 176 atoms): 25 to 6,824 s each on 16 vCPUs (AMD EPYC, AMD EPYC 9755).", "force constants on the learned potential PET-MAD, from which DFT's optimiser starts, 18 runs (174 to 176 atoms): 60 to 443 s each on 8 vCPUs (AMD EPYC, AMD EPYC 9755, Intel Xeon).", "r²SCAN relaxations of forms, paths and saddles in the DFT code, 23 runs (174 to 176 atoms): 10 to 127 s each on one H100.", "r²SCAN single point, with a search for lower electronic states, in the DFT code, 19 runs (107 to 176 atoms): 36 to 68 s each on one H100.", "PBEsol stresses of the perfect crystal, for its lattice, in the DFT code (1 atoms): 4 s on 16 vCPUs (AMD EPYC).", "PBEsol single point, with a search for lower electronic states, in the DFT code, 10 runs (107 to 176 atoms): 26 to 40 s each on one H100.", "RPBE stresses of the perfect crystal, for its lattice, in the DFT code (1 atoms): 5 s on 16 vCPUs (AMD EPYC).", "RPBE single point, with a search for lower electronic states, in the DFT code, 10 runs (107 to 176 atoms): 25 to 38 s each on one H100.", "r²SCAN single point, with a search for lower electronic states, in the DFT code, 2 runs (108 to 175 atoms): 441 to 861 s each on 16 vCPUs (AMD EPYC).", "PBEsol single point, with a search for lower electronic states, in the DFT code, 2 runs (108 to 175 atoms): 281 to 433 s each on 16 vCPUs (AMD EPYC).", "RPBE single point, with a search for lower electronic states, in the DFT code, 2 runs (108 to 175 atoms): 298 to 489 s each on 16 vCPUs (AMD EPYC).", "r²SCAN relaxations of forms, paths and saddles in the DFT code, 5 runs (107 to 108 atoms): 192 to 555 s each on 8 vCPUs (AMD EPYC 9755, Intel Xeon)."]}